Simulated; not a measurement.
{"formula": "SbF3", "space_group": "Ama2", "property": "relaxed structure and ground state", "method": {"name": "revTPSS", "program": "VASP 6.6.1", "in_general": "The crystal is relaxed with density functional theory in VASP, a plane-wave PAW code, using revTPSS, a meta-GGA functional, with spin. DFT starts from a learned potential's guess (PET-MAD or PET-OMat) where that lies near the starting structure, and from the starting structure too where the guess goes far. A few collinear magnetic orders are tried wherever a moment survives, and the relaxation keeps the starting symmetry unless such an order lowers it. All this is at 0 K, for perfectly ordered crystals, without zero-point energy, spin–orbit coupling, a Hubbard U or long-range dispersion forces. VASP gives the energies, forces and stresses, and our own optimiser moves the atoms and the cell, with the stress corrected for the finite cutoff.", "caveats": ["In our tests this functional took one or more elements, which it isn't run on, to energies that seem too low by over 0.1 eV per atom. A compound could do the same."]}, "values": {"volume_Å3_per_atom": 17.63, "density_g_per_cm3": 4.21, "formation_energy_eV_per_atom": -2.278, "band_gap_eV": 4.64, "least_direct_gap_eV": 4.95, "magnetic_order": "none"}, "structure": {"cell": {"a": 7.048, "b": 7.782, "c": 5.144}, "sites": [["Sb", "4b", 0.25, 0.2148, 0], ["F", "4b", 0.25, 0.4463, 0.1457], ["F", "8c", 0.0616, 0.2954, 0.7398]], "relaxed_in": "revTPSS", "starting_structure": "a measured one from the Crystallography Open Database", "before_relaxation": {"space_group": "Ama2", "cell": {"a": 7.26, "b": 7.46, "c": 4.95}, "sites": [["Sb", "4b", 0.25, 0.2138, 0], ["F", "4b", 0.25, 0.4474, 0.153], ["F", "8c", 0.0685, 0.294, 0.7398]]}}, "measured": ["Measured at an unlisted temperature: a = 7.260 Å, b = 7.460 Å and c = 4.950 Å (Journal of the Chemical Society A: Inorganic, Physical, Theoretical, page 2751, 1970; COD 1527327). The relaxed volume is 5.2% larger. In the measured cell, the relaxed fractional coordinates put every atom within 0.06 Å of its measured place."], "notes_on_the_results": {"notes": ["Relaxed SbF₃: space group Ama2, 8 atoms in the primitive cell, 17.63 Å³ per atom, 4.21 g/cm³", "Neighbours: Sb has 6 F (3 at 1.95 to 1.99 and 3 at 2.52 to 2.77 Å) [SbF₃ trigonal pyramid]. F1 has 2 Sb at 1.95 and 2.77 Å (162° apart). F2 has 2 Sb at 1.99 and 2.52 Å (154° apart).", "The strongest bonds, judged by their lengths, form separate SbF₃ groups, and the shortest contact between those is Sb–F at 2.52 Å.", "Formation energy: −2.278 eV per atom, from rhombohedral Sb (space group R-3m) and F₂ molecules.", "Magnetism: no moments survive from a start with parallel spins.", "Band gap (revTPSS): 4.64 eV, indirect, from the zone-boundary point k = (0, 1, 0) to Γ. The least direct gap is 4.95 eV, at the zone-boundary point k = (0, 1, 0). Here k is in the reciprocal axes of the conventional cell."]}, "run_times": {"this_calculation": ["VASP, revTPSS single point (8 atoms, 48 k-points, spin-polarised, light settings): 2.2 min on 4 vCPUs (Intel Xeon).", "The learned potential PET-OMat, finite-difference Hessian to precondition DFT's relaxation, 3 runs (8 atoms): 8 to 11 s each on 4 vCPUs, summing to 29 s.", "VASP, revTPSS relaxation, 2 runs (8 atoms, 48 k-points): 6.5 min (4 steps) and 10 min (9 steps) on 4 vCPUs (AMD EPYC).", "VASP, revTPSS relaxation (8 atoms, 144 k-points, 3 steps): 3.1 min on 16 vCPUs (AMD EPYC).", "VASP, revTPSS single point with band energies (8 atoms, 60 k-points, bands at 112 k-points): 7.6 min on 4 vCPUs (Intel Xeon).", "Together these used 2.6 vCPU-hours."]}}